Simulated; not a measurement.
{"formula": "RaNiH6", "space_group": "R-3m", "property": "relaxed structure and formation energy", "method": {"name": "r²SCAN", "program": "dft", "known_error": "On compounds other than oxides and halides in our tests, it missed measured formation enthalpies by 0.06 eV per atom and volumes by 1.6% on average."}, "notes": ["DFT took every step of the relaxation. No distortion of lower symmetry was looked for, except any that an order of spins or orbitals brings, so the crystal may be unstable against one.", "The values with spin–orbit coupling rest on a further run, with no atom moved. All the others leave it out.", "The hull is built from a list of measured and predicted phases of these elements, in the same method. Most of those were relaxed by a learned potential and then loosely by DFT, which in a few left the potential's cell as it was.", "In our tests the cohesive energies of 22 transition metals missed by 0.4 eV per atom on average, and a compound carries its elements' errors in proportion.", "The formation energy leaves out zero-point energy, which matters with so much hydrogen.", "The formation energy is relative to bcc Ra, ferromagnetic fcc Ni and H₂ molecules.", "Our list of phases has no other structure of this formula, so none was compared.", "Nearly all the compounds of Ra from which the hull is built are copies of like elements' compounds, so a missing competing phase is likelier than usual.", "Radium has no stable isotope, so this crystal is radioactive.", "The gap in r²SCAN is typically 20 to 30% too narrow, by our tests."], "values": {"formation_energy_eV_per_atom": -0.316, "energy_above_hull_meV_per_atom": 0, "cohesive_energy_eV_per_atom": 2.83, "band_gap_eV": 2.85, "gap_is_direct": false, "least_direct_gap_eV": 3.0, "density_g_per_cm3": 5.09, "volume_Å3_per_atom": 11.87, "magnetic_order": "none", "formation_energy_with_spin_orbit_eV_per_atom": -0.316, "band_gap_with_spin_orbit_eV": 2.83, "least_direct_gap_with_spin_orbit_eV": 2.94, "dimensions_of_bonding": 3, "is_polar": false, "nearest_neighbours_Å": {"Ni–H": 1.49, "Ra–H": 2.86}, "neighbours": {"Ra": "18 H (12 at 2.86 and 6 at 3.39 Å)", "Ni": "6 H at 1.49 Å [NiH₆ octahedron]", "H": "1 Ni at 1.49 Å and 3 Ra (2 at 2.86 and 1 at 3.39 Å)"}, "shortest_distances_of_other_pairs_Å": {"Ra–Ni": 3.62}, "lowest_mixture_of_other_formulas": [{"formula": "RaNi2H6", "space_group": "Fd-3m", "share_of_atoms": 0.375, "formation_energy_eV_per_atom": -0.254, "structure_is_by_analogy": true}, {"formula": "Ra2NiH6", "space_group": "Cmce", "share_of_atoms": 0.375, "formation_energy_eV_per_atom": -0.444, "structure_is_by_analogy": true}, {"formula": "H2", "share_of_atoms": 0.25}], "energy_above_that_mixture_meV_per_atom": -54}, "structure": {"cell": {"a": 5.12, "c": 12.548}, "sites": [["Ra", "3a", 0, 0, 0], ["Ni", "3b", 0, 0, 0.5], ["H", "18h", 0.1392, 0.8608, 0.4337]], "relaxed_in": "r²SCAN", "before_relaxation": {"source": "a guess, made by putting other elements into another crystal's structure, with its cell estimated from like compounds, by learned potentials and a fit to DFT's volumes", "space_group": "R-3m", "cell": {"a": 5.183, "c": 12.576}, "sites": [["Ra", "3a", 0, 0, 0], ["Ni", "3b", 0, 0, 0.5], ["H", "18h", 0.1432, 0.8568, 0.4324]]}}, "notes_on_the_results": {"notes": ["Through its 18 H, Ra shares faces with 6 Ra and 6 Ni, and edges with 6 Ra. Through its 6 H, Ni shares faces with 6 Ra.", "The relaxed crystal is itself among the listed phases, one built by analogy with a form of BaNiH₆.", "No moments survive from a start with parallel spins.", "The band gap is indirect, from Γ to the zone-boundary point k = (0, 0.5, 1). The least direct gap lies at the zone-boundary point k = (0, 0.5, 1). Here k is in the reciprocal axes of the conventional cell."]}, "run_times": {"relaxation_and_ground_state": ["r²SCAN single point, 3 runs (8 atoms): from 3 s (4×4×4 k-mesh) to 13 s (98 k-points, spin-polarised) on 4 vCPUs, summing to 22 s.", "r²SCAN relaxation (8 atoms, 98 k-points, 6 steps): 24 s on 4 vCPUs (Intel Xeon).", "r²SCAN single point with band energies, 2 runs (8 atoms, 98 k-points): 5 s (bands at 65 k-points) and 5 s (bands at 8 k-points) on 4 vCPUs (Intel Xeon).", "r²SCAN+SOC single point with band energies (8 atoms, 4×4×4 k-mesh, bands at 9 k-points): 16 s on 4 vCPUs (Intel Xeon).", "Together these used 4.8 vCPU-minutes."]}}